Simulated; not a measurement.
{"formula": "KIr2As2", "space_group": "I4/mmm", "property": "orbital make-up of the electronic states", "method": {"name": "r²SCAN, with Löwdin's projections of the states", "program": "our DFT code", "known_error": "In our tests on 61 crystals, our DFT code and VASP agreed within 0.05 eV on a centre and 1 point on a share nine times in ten, but another choice of orbitals often changes a share by 10 to 60% of itself, and typically moves a centre by 0.1 eV, or by 0.3 for an early metal's d and 0.7 for a metal's p."}, "notes": ["Our DFT code projects the states on free atoms' orbitals, made orthogonal by Löwdin's method, and our own script averages over energy, so counts and shares are approximate.", "A shell's centre is the mean energy of the middle 80% of its filled states, over all its element's atoms, and its marks are the means around their 10% and 90% points. Its count includes its share of the bonds, so a formally empty shell has one too.", "Energies are from the Fermi level, and states are counted down to −12 eV, or −17 for K 3p, As 4s and As 4p. A shell may have gaps between its marks, so its centre is a mean and needn't be a level. Weight in a distant band can pull a mark far out, and the centre too.", "Densities of states are of both spins, and are converged to about 5%, except beside narrow peaks and in dips. Those at the Fermi level are averaged over about 0.1 eV, so beside a steep edge they take in its tail.", "The empty d shell of K isn't projected on, though those of Ca, Sr and Ba are. So the other atoms' figures take in part of that weight, and can read up to about a fifth higher than they would beside one of those three.", "The rest of the states lies in shells that aren't named, such as most elements' outer s, or in no orbital, as between the atoms. Most metals' empty p shells aren't projected on, so their neighbours' counts and shares take in part of that weight.", "These states are calculated without spin–orbit coupling, which would split Ir 5d."], "values": {"filled_shells": {"K 3p": {"electrons_per_atom": 6.0, "centre_eV": -15.51, "lower_mark_eV": -15.6, "upper_mark_eV": -15.4}, "Ir 5d": {"electrons_per_atom": 7.9, "centre_eV": -3.7, "lower_mark_eV": -6.2, "upper_mark_eV": -1.7}, "As 4s": {"electrons_per_atom": 1.7, "centre_eV": -12.18, "lower_mark_eV": -13.4, "upper_mark_eV": -5.2}, "As 4p": {"electrons_per_atom": 3.6, "centre_eV": -4.77, "lower_mark_eV": -6.9, "upper_mark_eV": -1.7}}, "states_at_the_fermi_level_per_eV_per_atom": 0.25, "mean_states_per_eV_per_atom_in_ranges_from_the_fermi_level": {"−1.5 to 0 eV": 0.23, "−0.3 to 0 eV": 0.22, "0 to 0.3 eV": 0.3, "0 to 1.5 eV": 0.61}, "shares_at_the_fermi_level_percent": {"As 4p": 43, "Ir 5d": 40, "As 4s": 1, "the rest": 16}, "states_at_the_fermi_level_per_eV_per_atom_of_its_element": {"Ir 5d": 0.25, "As 4s": 0.006, "As 4p": 0.27}}, "structure": {"cell": {"a": 4.023, "c": 13.381}, "sites": [["K", "2a", 0, 0, 0], ["Ir", "4d", 0, 0.5, 0.25], ["As", "4e", 0, 0, 0.3536]], "relaxed_in": "r²SCAN", "starting_structure": "a calculated one from the Materials Project"}, "ground_state": {"method": "r²SCAN", "program": "our DFT code", "energy_above_hull_meV_per_atom": 0, "magnetic_order": "none"}, "notes_on_the_results": {"notes": ["Within 1.5 eV of the Fermi level the density of states, per eV and atom and averaged over about 0.1 eV, is highest (1.08) at +1.05 eV. Within 1.5 eV of the Fermi level it is lowest (0.16) at −0.50 eV."]}, "run_times": {"this_property": ["Our DFT code, r²SCAN single point with density of states (5 atoms, 9×9×9 k-mesh, 17×17×17 k-mesh for the density of states): 6 s on 16 vCPUs (AMD EPYC)."]}}